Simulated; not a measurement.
{"formula": "Sc2FeRh5", "space_group": "Pbam", "property": "altermagnetism and spin splitting", "method": {"name": "r²SCAN", "program": "dft", "known_error": "Its classing of a given order agreed with a second analysis for all 137 antiferromagnets in our tests, so it is as sure as the calculated order and structure."}, "notes": ["These values belong to the calculated collinear order, which may well not be the real one, and another order would have others.", "In the calculated order, spins are parallel out to 4.08 Å, and opposed in all of the Fe–Fe pairs at 5.44 Å and in half at 5.98 Å. The real crystal's pattern can be another.", "The remaining notes are on the crystal's structure and ground state.", "r²SCAN puts the magnetic metals Cr, Fe and Co too low in energy beside many of their compounds, so one that has been made can seem unstable, most of all where that element is among its competing phases.", "r²SCAN can give a metal moments that are too large, or that the real one lacks, and can choose the wrong order."], "caution": "The crystal's structure or ground state is in some doubt; see the notes after the results.", "values": {"is_altermagnet": false, "largest_spin_moment_within_a_sphere_μB": 3.32, "best_other_order_less_best_altermagnet_meV_per_magnetic_atom": -11}, "structure": {"cell": {"a": 5.437, "b": 10.659, "c": 4.081}, "sites": [["Sc", "4g", 0.1766, 0.3605, 0], ["Fe", "2b", 0, 0, 0.5], ["Rh", "2d", 0, 0.5, 0.5], ["Rh", "4g", 0.1844, 0.1073, 0], ["Rh", "4h", 0.0725, 0.7574, 0.5]], "relaxed_in": "r²SCAN", "starting_structure": "a calculated one from the Alexandria database"}, "ground_state": {"method": "r²SCAN", "program": "dft", "energy_above_hull_meV_per_atom": 22, "magnetic_order": "antiferromagnetic"}, "notes_on_the_results": {"notes": ["It isn't an altermagnet, since a translation takes one spin's atoms to the other's, which makes the two spins' bands the same at every k-point. Of the orders that were searched, the best altermagnet lies 11 meV per Fe higher.", "The remaining notes are on the crystal's structure and ground state.", "A non-collinear magnetic order, of which none was calculated, is likely to be lower."]}}